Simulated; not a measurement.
{"formula": "Ba2Pd2Sn", "space_group": "Immm", "property": "band gap", "method": {"name": "HSE06, without phonons or spin–orbit coupling", "program": "dft", "known_error": "In our tests HSE06 closed several narrow gaps, of up to 0.3 eV, and an optical one of 0.75 eV. A zero can also be false where the real crystal has a lower symmetry."}, "caution": "The crystal's structure or ground state is in some doubt; see the notes after the results.", "values": {"band_gap_eV": 0.0, "band_gap_with_spin_orbit_eV": null}, "structure": {"cell": {"a": 4.68, "b": 6.017, "c": 9.995}, "sites": [["Ba", "4i", 0, 0, 0.3007], ["Pd", "4g", 0, 0.2551, 0], ["Sn", "2b", 0, 0.5, 0.5]], "relaxed_in": "r²SCAN", "starting_structure": "a calculated one from the Alexandria database"}, "ground_state": {"method": "r²SCAN", "program": "dft", "energy_above_hull_meV_per_atom": 56, "band_gap_eV": 0.0, "band_gap_with_spin_orbit_eV": 0.0, "magnetic_order": "none"}, "notes_on_the_results": {"notes": ["HSE06 with spin–orbit coupling wasn't run, since so plain a metal would have no gap with it either.", "The remaining notes are on the crystal's structure and ground state.", "The crystal lies 56 meV per atom above another structure of this formula, one built by analogy with a form of Sr₂Pd₂Al, in space group Fdd2."]}, "run_times": {"this_property": ["HSE06 single point with band energies (5 atoms, 135 k-points, bands at 11 k-points): 13 s on 16 vCPUs (AMD EPYC)."]}}